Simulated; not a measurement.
{"material": "amorphous As₄₈Si₈Se₂₆Te₁₈", "family": "selector and phase-change alloys", "design": {"base": "As", "second": "Se", "second_percent": 26, "third": "Te", "third_percent": 18, "fourth": "Si", "fourth_percent": 8}, "nominal_atomic_percent": {"As": 48.0, "Se": 26.0, "Si": 8.0, "Te": 18.0}, "method": "One cell of this glass, which learned potentials quenched from the melt and DFT then relaxed. One cell's values scatter about the glass's. The melts were cooled under a load, which was chosen to bring six trial glasses near their measured densities. So fast a quench leaves more disorder than a real glass has, and the composition may really crystallise or unmix. VASP then calculated the cells in r²SCAN+rVV10 at one k-point, without spin. A cell counts as relaxed if no force is over 0.15 eV/Å. A learned potential proposes how the ions follow a strain or a field, and directions in which it slides are pinned. That can leave one cell's modulus a fifth too high. The moduli are Voigt's averages, an upper bound. Neighbours are counted within 0.4 Å of the sum of their covalent radii but not across four-membered rings, and their means are over the atoms. The mean bond length averages each kind of bond's median. The formation energy is from the elements' crystals and molecules, whose runs had their own cutoff and k-meshes, with no correction. The electrons' responses are plain r²SCAN's. The spectrum is of independent electrons on a finer mesh, with the empty bands raised by HSE06's shift. Tauc's line is fitted where α is 100,000 to 400,000 per cm. The index is at 1550 nm, from that spectrum alone. The index leaves out the defects' absorption, below the Tauc gap or under 0.25 eV in r²SCAN. A nearly gapless cell's index can be a fifth from the others'.", "check_against_measurements": {"summary": "Against measurements on chalcogenide films and glasses, this method's mean error, and its root-mean-square error in a change, were: density 3% low and 4% (32 cases, and 1 with no value); Young's modulus 14% low and 20% (32 cases); index 7% high and 11% (18 cases); dielectric constant κ 4% high and 24% (8 cases, and 2 with no value); Tauc gap 22% low and 29% (27 cases). Over amorphous materials of all sorts, they were 1% high and 2% for 50 bond lengths, and 1% high and 13% for 53 coordination numbers. Between like materials the Tauc gap did no better than predicting no change. There were too few cases to judge dielectric constant κ. No formation energy or thermal conductivity was compared.", "properties": {"density": {"bar": "met", "least_change_taken_as_resolved": "10%"}, "Young's modulus": {"bar": "missed, with an error in a change of 20%, against a bar of 13% and 44% for predicting no change", "least_change_taken_as_resolved": "22%"}, "refractive index": {"bar": "missed, with an error in a change of 11%, against a bar of 3.5% and 22% for predicting no change", "least_change_taken_as_resolved": "13%"}, "mean bond length": {"bar": "missed, with an error in a change of 2.7% among films, against a bar of 2% and 22% for predicting no change", "least_change_taken_as_resolved": "4%"}, "mean coordination number": {"bar": "missed, with an error in a change of 13% (15% among films), against a bar of 10% and 69% for predicting no change", "least_change_taken_as_resolved": "17%"}}, "failed": {"Tauc gap, between like materials": "an error in a change of 29%, against a bar of 9% and 24% for predicting no change"}}, "atoms_in_the_cell": {"As": 48, "Se": 26, "Si": 8, "Te": 18}, "density_g_per_cm3": 4.651, "youngs_modulus_gpa": 21.661, "mean_coordination": 2.64, "mean_bond_length_angstrom": 2.482, "formation_energy_ev_per_atom": -0.015, "static_dielectric_constant": 15.056, "refractive_index": 3.444, "tauc_gap_ev": 0.981, "bulk_modulus_gpa": 16.406, "shear_modulus_gpa": 8.461, "electronic_dielectric_constant": 10.635, "hse06_gap_between_levels_at_gamma_ev": 0.916, "failures": [], "structure_from_the_learned_potential": {"cubic_cell_side_angstrom": 14.243, "positions_angstrom": {"As": [[9.991, 8.257, 12.063], [9.564, 2.242, 3.721], [10.947, 6.032, 10.409], [8.776, 6.49, 13.328], [10.359, 4.762, 12.375], [1.14, 10.833, 6.404], [10.647, 13.55, 11.454], [5.756, 8.562, 7.692], [8.532, 9.552, 2.587], [4.364, 6.052, 11.391], [0.364, 13.332, 1.729], [1.579, 8.782, 7.794], [6.406, 9.166, 3.834], [9.02, 9.649, 6.381], [13.352, 2.19, 0.074], [9.869, 10.446, 13.256], [6.441, 6.933, 2.731], [4.796, 9.686, 0.945], [12.129, 12.93, 8.268], [2.083, 10.807, 11.383], [9.811, 13.281, 9.097], [4.186, 11.518, 8.842], [3.113, 9.276, 9.72], [5.701, 2.906, 10.751], [4.887, 13.611, 6.772], [3.324, 3.329, 9.081], [7.486, 7.799, 9.299], [9.605, 10.926, 9.806], [11.233, 4.617, 1.317], [13.393, 5.737, 1.767], [10.223, 6.887, 1.083], [1.669, 3.472, 11.897], [11.841, 10.808, 1.79], [9.472, 11.644, 3.485], [2.335, 4.231, 14.161], [11.434, 11.185, 11.481], [8.365, 3.373, 11.503], [11.182, 4.098, 3.801], [0.331, 5.68, 13.807], [2.275, 7.275, 11.428], [6.213, 1.404, 7.303], [12.637, 5.894, 7.018], [13.522, 3.856, 12.515], [7.297, 7.999, 5.84], [12.237, 0.011, 6.171], [11.803, 7.414, 13.501], [1.309, 2.43, 1.228], [2.637, 0.404, 7.202]], "Se": [[1.136, 4.561, 4.722], [3.696, 6.823, 5.471], [6.253, 11.333, 0.357], [14.201, 12.709, 13.624], [4.587, 3.179, 7.02], [12.841, 2.373, 3.597], [3.295, 10.927, 5.283], [13.933, 11.319, 2.87], [5.157, 13.948, 4.4], [11.853, 11.88, 6.135], [0.076, 8.212, 4.925], [8.923, 13.279, 1.807], [2.498, 7.05, 2.216], [10.27, 5.258, 6.798], [7.202, 4.317, 0.792], [7.309, 5.397, 8.996], [12.667, 0.578, 10.922], [1.885, 1.062, 11.898], [3.554, 5.753, 9.114], [6.497, 10.733, 8.431], [6.189, 1.127, 1.742], [4.936, 2.082, 12.849], [5.917, 7.572, 0.469], [8.643, 1.479, 13.008], [4.129, 3.851, 3.125], [9.391, 2.627, 9.455]], "Si": [[6.258, 3.256, 2.604], [9.541, 4.877, 8.922], [1.637, 6.806, 4.358], [14.07, 0.584, 12.736], [4.28, 6.159, 3.353], [3.173, 12.893, 4.049], [0.161, 3.845, 2.785], [6.821, 2.257, 14.107]], "Te": [[13.36, 4.919, 9.379], [10.285, 8.602, 4.306], [2.941, 12.681, 1.565], [13.769, 9.281, 9.333], [11.292, 13.23, 0.754], [5.95, 8.218, 11.386], [9.866, 1.189, 6.136], [0.713, 2.859, 8.255], [1.331, 12.696, 8.393], [6.135, 0.57, 9.795], [1.443, 0.278, 4.863], [7.821, 11.26, 11.836], [7.823, 11.833, 5.541], [13.268, 9.386, 0.081], [2.55, 9.097, 13.373], [7.575, 3.645, 4.681], [4.241, 12.299, 11.342], [11.714, 8.216, 7.841]]}}, "structure_relaxed_by_dft": {"cubic_cell_side_angstrom": 14.289, "positions_angstrom": {"As": [[10.069, 7.928, 11.85], [9.514, 2.208, 3.728], [11.016, 5.964, 10.579], [8.749, 6.379, 13.294], [10.232, 4.555, 12.45], [1.253, 11.097, 6.616], [10.897, 13.788, 11.353], [5.72, 8.651, 7.716], [8.437, 9.441, 2.539], [4.405, 6.128, 11.443], [0.289, 13.383, 1.705], [1.707, 9.023, 7.96], [6.334, 9.15, 3.861], [8.975, 9.558, 6.4], [13.367, 2.218, 14.244], [10.102, 10.762, 13.231], [6.368, 6.875, 2.753], [4.577, 9.555, 1.068], [12.271, 12.976, 8.099], [2.201, 10.859, 11.593], [9.991, 13.456, 9.042], [4.313, 11.762, 9.115], [3.282, 9.447, 9.872], [5.793, 3.125, 10.817], [5.045, 13.72, 6.77], [3.529, 3.549, 8.982], [7.465, 7.858, 9.308], [9.7, 11.089, 9.774], [11.23, 4.587, 1.363], [13.37, 5.725, 1.844], [10.187, 6.852, 1.039], [1.718, 3.579, 11.957], [11.753, 10.638, 1.871], [9.399, 11.54, 3.451], [2.312, 4.299, 14.264], [11.616, 11.389, 11.377], [8.381, 3.203, 11.482], [11.146, 4.072, 3.849], [0.279, 5.738, 13.912], [2.281, 7.278, 11.517], [6.289, 1.53, 7.349], [12.948, 6.268, 6.625], [13.594, 3.936, 12.496], [7.217, 7.94, 5.85], [12.153, 14.072, 5.864], [11.822, 7.317, 13.529], [1.249, 2.449, 1.193], [2.779, 0.534, 7.237]], "Se": [[1.03, 4.397, 4.787], [3.647, 6.638, 5.645], [6.147, 11.093, 0.512], [14.26, 12.788, 13.635], [4.621, 3.272, 6.859], [12.776, 2.305, 3.566], [3.373, 11.078, 5.433], [13.799, 11.379, 2.875], [5.219, 14.048, 4.372], [11.715, 11.72, 6.144], [0.056, 8.045, 5.229], [8.789, 13.258, 1.788], [2.406, 7.013, 2.417], [10.224, 5.398, 6.86], [7.381, 4.211, 0.902], [7.301, 5.447, 9.119], [12.99, 0.59, 10.775], [1.99, 1.148, 11.951], [3.733, 5.946, 9.103], [6.61, 10.787, 8.394], [6.078, 1.088, 1.68], [4.966, 2.262, 12.903], [5.532, 7.348, 0.555], [8.576, 1.297, 12.993], [4.105, 3.812, 3.089], [9.491, 2.704, 9.419]], "Si": [[6.234, 3.19, 2.624], [9.54, 5.013, 8.926], [1.617, 6.614, 4.539], [14.204, 0.63, 12.714], [4.246, 6.098, 3.479], [3.223, 12.98, 4.11], [0.063, 3.789, 2.789], [6.848, 2.233, 14.158]], "Te": [[14.106, 5.502, 8.897], [10.252, 8.588, 4.277], [2.845, 12.675, 1.624], [13.904, 9.429, 9.45], [10.956, 12.93, 0.49], [6.109, 8.218, 11.484], [9.878, 1.12, 6.121], [0.889, 3.063, 8.42], [1.548, 12.911, 8.56], [5.784, 0.728, 9.801], [1.516, 0.336, 4.952], [8.015, 11.479, 11.806], [7.789, 11.761, 5.539], [13.146, 9.414, 14.27], [2.421, 8.982, 13.53], [7.504, 3.553, 4.736], [4.417, 12.268, 11.663], [11.804, 8.229, 7.966]]}}, "run_times": ["melt and quench on a learned NEP in LAMMPS, and an anneal on PET-MAD-S 1.6, 6 runs (100 atoms): 1,048 to 1,496 s each on 4 vCPUs (AMD EPYC).", "r²SCAN+rVV10 relaxation in VASP, 6 runs (100 atoms): 528 to 1,091 s each on 16 vCPUs (AMD EPYC, Intel Xeon).", "r²SCAN response to a field in VASP, 4 runs (100 atoms): 1,435 to 3,596 s each on 16 vCPUs (AMD EPYC, Intel Xeon).", "r²SCAN+rVV10 force constants in VASP, 4 runs (100 atoms): 399 to 676 s each on 16 vCPUs (AMD EPYC, Intel Xeon).", "r²SCAN+rVV10 elastic constants in VASP, 6 runs (100 atoms): 645 to 1,472 s each on 16 vCPUs (AMD EPYC, Intel Xeon).", "HSE06 levels in VASP, 4 runs (100 atoms): 177 to 246 s each on 16 vCPUs (AMD EPYC).", "r²SCAN optical spectrum in VASP, 4 runs (100 atoms): 398 to 810 s each on 16 vCPUs (AMD EPYC, Intel Xeon)."]}